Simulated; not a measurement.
{"formula": "TaCl3", "space_group": "C2/m", "property": "relaxed structure and ground state", "method": {"name": "RPBE", "program": "dft", "in_general": "The crystal is relaxed with density functional theory in a plane-wave PAW code, using RPBE, a GGA functional, with spin. DFT starts from a learned potential's guess (PET-MAD or PET-OMat) where that lies near the starting structure, and from the starting structure too where the guess goes far. A few collinear magnetic orders are tried wherever a moment survives, and the relaxation keeps the starting symmetry unless such an order lowers it. All this is at 0 K, for perfectly ordered crystals, without zero-point energy, spin–orbit coupling, a Hubbard U or long-range dispersion forces.", "caveats": ["We have no measured structure of TaCl₃. This layered one is hypothetical, and may not be the solid that was measured."]}, "values": {"volume_Å3_per_atom": 30.42, "density_g_per_cm3": 3.92, "formation_energy_eV_per_atom": -1.125, "band_gap_eV": 0.42, "least_direct_gap_eV": 0.42, "magnetic_order": "none"}, "structure": {"cell": {"a": 6.408, "b": 10.057, "c": 7.633, "beta": 98.31}, "sites": [["Ta", "4g", 0, 0.1315, 0], ["Cl", "4i", 0.1981, 0, 0.2352], ["Cl", "8j", 0.2111, 0.3282, 0.1779]], "relaxed_in": "RPBE", "starting_structure": "a calculated one from the Alexandria database", "before_relaxation": {"space_group": "C2/m", "cell": {"a": 6.27, "b": 9.908, "c": 7.111, "beta": 105.27}, "sites": [["Ta", "4g", 0, 0.1333, 0], ["Cl", "4i", 0.2424, 0, 0.2536], ["Cl", "8j", 0.2338, 0.3306, 0.1957]]}}, "notes_on_the_results": {"notes": ["Relaxed TaCl₃: space group C2/m, 8 atoms in the primitive cell, 30.42 Å³ per atom, 3.92 g/cm³", "Neighbours: Ta has 6 Cl (2 at 2.43, 2 at 2.48 and 2 at 2.66 Å) and 1 Ta at 2.65 Å [TaCl₆ octahedron, angles 78 to 114°]. Cl1 has 2 Ta at 2.43 Å (66° apart). Cl2 has 2 Ta at 2.48 and 2.66 Å (102° apart).", "The strongest bonds, judged by their lengths, form layers, and the shortest contact between those is Cl–Cl at 4.76 Å.", "DFT ends in this structure both from the starting structure and from a learned potential's guess.", "Formation energy: −1.125 eV per atom, from bcc Ta (space group Im-3m) and Cl₂ molecules.", "Magnetism: no moments. No lower state came from starting with parallel or opposed spins.", "Band gap (RPBE): 0.42 eV, direct, at the zone-boundary point k = (0, 1, 0). Here k is in the reciprocal axes of the conventional cell."]}, "run_times": {"this_calculation": ["The learned potential PET-MAD, first guess at the structure, which DFT may not use (8 atoms): 10 s on 4 vCPUs (AMD EPYC).", "RPBE single point, 6 runs (8 atoms): from 3 s (60 k-points, light settings) to 10 s (48 k-points, spin-polarised) on 4 vCPUs (AMD EPYC), summing to 42 s.", "RPBE relaxation, 4 runs (8 atoms): from 12 s (45 k-points, 2 steps) to 58 s (100 k-points, 20 steps) on 4 vCPUs (AMD EPYC), summing to 1.8 min.", "RPBE relaxation (8 atoms, 160 k-points, 2 steps): 8 s on 16 vCPUs (AMD EPYC).", "RPBE single point with band energies, 3 runs (8 atoms, 96 k-points): from 5 s (bands at 26 k-points) to 17 s (bands at 170 k-points) on 4 vCPUs (AMD EPYC), summing to 35 s.", "Together these used 15 vCPU-minutes."]}}